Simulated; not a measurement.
{"formula": "CaFeSi2O6", "space_group": "C2/c", "property": "core-level shift in X-ray photoemission", "of": {"line": "Si 2p", "reference": "silicon, in space group 227"}, "method": {"name": "r²SCAN without a U or spin–orbit coupling, with a core electron taken out of one atom in a supercell of 80 atoms, and the valence electrons relaxed (ΔSCF). Our own script subtracts the reference crystal's result", "program": "VASP 6.6.1, with our DFT code and pydefect 0.10.1 for a charged supercell's images", "known_error": "Our only tests on magnets were ten lines of Fe, Co, Ni, NiO, Co₃Sn₂S₂, CuBi₂O₄ and VN (to which r²SCAN gives moments), of which divalent Cu's lay 1.5 eV below the measured one, and the others from 0.7 below to 0.4 above, while in ionic oxides without moments most lines were about 1 eV too high."}, "notes": ["The hole leaves the supercell charged. The screening part includes a correction of +0.64 eV for its periodic images, with the electrons' permittivity of 3.2 to 3.4 that our DFT code gives in PBEsol+U.", "Where Si is bonded to oxygen or fluorine, as here, its line is less sure than usual. In our tests on oxides, a second code's shifts differed from VASP's by 0.3 to 0.5 eV.", "Counted from the valence band's top, as the known error's measurements of such crystals are too, a shift tells as much of that top as of the atom's charge. Counted from the Fermi level, as most spectra are, the line would lie higher by up to that top's real distance from the conduction band. The top is r²SCAN's, whose error differs between kinds of state, so a small shift between two crystals with unlike tops may be the functional's.", "The reference is counted from its valence band's top, so the shift is higher than it would be from its Fermi level, by up to its gap. The reference's hole is corrected for its periodic images, and that is subtracted with it.", "A positive shift is a higher binding energy than the reference's. The initial-state part is from the level's depth in the ground state, and the screening part is positive where the hole is screened less well than in the reference. Satellites, vibrations and surfaces are left out.", "The level's depth is from the crystal's own cell, and the screening part from two runs of the supercell with the same settings, with the hole and without. There the hole's atom is a species of its own, and the others may have softer PAW files.", "The reference was calculated at its measured structure.", "The remaining notes are on the crystal's structure and ground state.", "In our tests on oxides, the gap in r²SCAN with a U missed measured ones by 0.5 eV on average, and was about as often too wide as too narrow.", "r²SCAN+U can choose the wrong magnetic order, or give one to a crystal that really has none."], "values": {"binding_energy_from_the_valence_band_top_eV": 103.51, "binding_energy_shift_eV": 4.72, "initial_state_part_eV": 2.64, "screening_part_eV": 2.07, "counted_from": "the valence band's top", "reference_counted_from": "the valence band's top"}, "structure": {"cell": {"a": 9.848, "b": 9.034, "c": 5.256, "beta": 104.67}, "sites": [["Ca", "4e", 0, 0.1999, 0.25], ["Fe", "4e", 0, 0.5912, 0.25], ["Si", "8f", 0.2117, 0.0926, 0.7658], ["O", "8f", 0.1199, 0.4085, 0.1546], ["O", "8f", 0.1359, 0.2461, 0.6751], ["O", "8f", 0.1499, 0.0197, 0.006]], "relaxed_in": "r²SCAN+U (U = 2.5 eV on Fe)", "starting_structure": "a measured one from the Crystallography Open Database"}, "ground_state": {"method": "r²SCAN+U", "program": "our DFT code", "energy_above_hull_meV_per_atom": 0, "magnetic_order": "antiferromagnetic"}, "notes_on_the_results": {"notes": ["The spins were started in the crystal's antiferromagnetic order, but without its U. The reference, silicon, is calculated with no moments allowed, so any shift includes what the moments themselves do."]}, "run_times": {"this_property": ["Our DFT code, PBEsol+U DFPT permittivity and Born charges with their ground state (40 atoms, 72 k-points, 192-point k-mesh for the field's response in a reduced basis, spin-polarised): 13 min on 32 vCPUs (AMD EPYC).", "pydefect, image-charge correction, 2 runs: 2 s each on 4 vCPUs (AMD EPYC).", "Our DFT code, r²SCAN DFPT permittivity and Born charges with their ground state (2 atoms, 9×9×9 k-mesh, further k-points of its own for the field's response): 3 s on 4 vCPUs (AMD EPYC).", "Its runs, timed or not, include those on its reference."]}}